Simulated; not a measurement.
{"formula": "(NS2)(AsF6)", "space_group": "C2/m", "property": "relaxed structure and formation energy", "method": {"name": "r²SCAN+rVV10", "program": "dft", "known_error": "On crystals of molecules or chains in our tests, it missed measured formation enthalpies by 0.07 eV per atom and volumes by 3% on average; but in 131 F-rich crystals, r²SCAN+rVV10, mostly without a U, made every volume smaller than the measured one, by 6% on average. Its competing phases and elements may have used any of our builds. Put on one zero, their energies agreed within 0.13 meV per atom in nine of ten, but about one magnetic run in fifty ended in another state."}, "notes": ["A learned potential took the relaxation's first steps, and DFT finished it. No distortion of lower symmetry was looked for, except any that an order of spins or orbitals brings, so the crystal may be unstable against one.", "The hull is built from a list of measured and predicted phases of these elements, in the same method. Most of those were relaxed by a learned potential and then loosely by DFT, which in a few left the potential's cell as it was.", "The cohesive energy is relative to free atoms, and not to free molecules.", "A label such as F1 counts that element's sites, in the structure's order.", "Our list of phases has no other structure of this formula, so none was compared.", "In a crystal of molecules, the gap in r²SCAN+rVV10 was typically 35 to 45% narrower than by G₀W₀ in our tests."], "structure": {"cell": {"a": 9.354, "b": 6.259, "c": 5.17, "beta": 90.58}, "sites": [["As", "2a", 0, 0, 0], ["N", "2d", 0, 0.5, 0.5], ["S", "4i", 0.3572, 0, 0.3696], ["F", "4i", 0.1024, 0, 0.7217], ["F", "8j", 0.1104, 0.1967, 0.1328]], "relaxed_in": "r²SCAN+rVV10", "before_relaxation": {"source": "a calculated one from the Materials Project", "space_group": "C2/m", "cell": {"a": 9.603, "b": 6.749, "c": 5.459, "beta": 92.44}, "sites": [["As", "2a", 0, 0, 0], ["N", "2d", 0, 0.5, 0.5], ["S", "4i", 0.3585, 0, 0.3752], ["F", "4i", 0.1073, 0, 0.744], ["F", "8j", 0.1072, 0.1863, 0.1417]]}}, "values": {"formation_energy_eV_per_atom": -1.559, "energy_above_hull_meV_per_atom": 62, "cohesive_energy_eV_per_atom": 3.49, "band_gap_eV": 2.62, "gap_is_direct": false, "least_direct_gap_eV": 2.64, "density_g_per_cm3": 2.93, "volume_Å3_per_atom": 15.13, "magnetic_order": "none", "dimensions_of_bonding": 0, "is_polar": false, "nearest_neighbours_Å": {"N–S": 1.49, "As–F": 1.74}, "neighbours": {"As": "6 F at 1.74 Å [AsF₆ octahedron]", "N": "2 S at 1.49 Å (180° apart)", "S": "1 N at 1.49 Å", "F1": "1 As at 1.74 Å", "F2": "1 As at 1.74 Å"}, "lowest_mixture_of_other_formulas": [{"formula": "(SF3)(AsF6)", "space_group": "P2_1/c", "share_of_atoms": 0.55, "formation_energy_eV_per_atom": -2.105, "structure_is_by_analogy": true}, {"formula": "AsF3", "space_group": "Pna2_1", "share_of_atoms": 0.2, "formation_energy_eV_per_atom": -2.296, "structure_is_from": "the Materials Project"}, {"formula": "S", "share_of_atoms": 0.15}, {"formula": "N2", "space_group": "P4_2/mnm", "share_of_atoms": 0.1, "formation_energy_eV_per_atom": -0.047, "structure_is_from": "the Materials Project"}], "energy_above_that_mixture_meV_per_atom": 62}, "measured": ["Measured: density 2.66 g/cm³ (monoclinic, single crystal, 293 K, X-ray density, X-ray diffraction).", "Measured on S2NAsF6 (phase not stated): formation enthalpy -1413.8 kJ/mol (298 K, fluorine reaction calorimetry)."], "notes_on_the_results": {"notes": ["The strongest bonds, judged by their lengths, form separate AsF₆ and NS₂ groups, and the shortest contact between those is S–F at 2.88 Å.", "The formation energy is relative to grey As, N₂ molecules, orthorhombic S₈ and F₂ molecules.", "No moments survive from a start with parallel spins.", "The band gap is indirect, from the zone-boundary point k = (1, 0, 0) to the zone-boundary point k = (0.5, 0.5, −0.5). The least direct gap lies at the zone-boundary point k = (1, 0, 0). Here k is in the reciprocal axes of the conventional cell."]}, "run_times": {"relaxation_and_ground_state": ["r²SCAN+rVV10 single point (10 atoms, 64 k-points, spin-polarised): 16 s on 4 vCPUs (Intel Xeon).", "r²SCAN+rVV10 relaxation, 2 runs (10 atoms): 7 s (240 k-points, 2 steps) and 9 s (64 k-points, 9 steps) on 16 vCPUs (AMD EPYC).", "r²SCAN+rVV10 single point with band energies (10 atoms, 64 k-points, bands at 121 k-points): 5 s on 16 vCPUs (AMD EPYC).", "r²SCAN+rVV10 single point with band energies (10 atoms, 64 k-points, bands at 27 k-points): 13 s on 4 vCPUs (Intel Xeon).", "Together these used 7.5 vCPU-minutes."]}}